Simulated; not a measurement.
{"formula": "Ag7SeF5", "space_group": "Cmcm", "property": "orbital make-up of the electronic states", "method": {"name": "r²SCAN, with Löwdin's projections of the states", "program": "our DFT code", "known_error": "In our tests on 61 crystals, our DFT code and VASP agreed within 0.05 eV on a centre and 1 point on a share nine times in ten, but another choice of orbitals often changes a share by 10 to 60% of itself, and typically moves a centre by 0.1 eV, or by 0.3 for an early metal's d and 0.7 for a metal's p."}, "notes": ["Our DFT code projects the states on free atoms' orbitals, made orthogonal by Löwdin's method, and our own script averages over energy, so counts and shares are approximate.", "A shell's centre is the mean energy of the middle 80% of its filled states, over all its element's atoms, and its marks are the means around their 10% and 90% points. Its count includes its share of the bonds, so a formally empty shell has one too.", "What a shell has below the lowest energy that is counted, as in the 2s bands of N, O and F, is left out, so its count can be short.", "Energies are from the Fermi level, and states are counted down to −12 eV. A shell may have gaps between its marks, so its centre is a mean and needn't be a level. Weight in a distant band can pull a mark far out, and the centre too.", "Densities of states are of both spins, and are converged to about 5%, except beside narrow peaks and in dips. Those at the Fermi level are averaged over about 0.1 eV, so beside a steep edge they take in its tail.", "The rest of the states lies in shells that aren't named, such as most elements' outer s, or in no orbital, as between the atoms. Most metals' empty p shells aren't projected on, so their neighbours' counts and shares take in part of that weight.", "These states are calculated without spin–orbit coupling, which would split Se 4p.", "The remaining notes are on the crystal's structure and ground state.", "r²SCAN puts Cu's and Ag's filled d levels too high, so such a compound's gap is typically 1 to 2 eV too narrow, and can close."], "structure": {"cell": {"a": 4.017, "b": 9.262, "c": 21.33}, "sites": [["Ag", "4c", 0, 0.4375, 0.25], ["Ag", "8f", 0, 0.0677, 0.1144], ["Ag", "8f", 0, 0.2267, 0.6811], ["Ag", "8f", 0, 0.3497, 0.0291], ["Se", "4c", 0, 0.133, 0.25], ["F", "4a", 0, 0, 0], ["F", "8f", 0, 0.3002, 0.5768], ["F", "8f", 0, 0.4075, 0.134]], "relaxed_in": "r²SCAN", "starting_structure": "a calculated one from the Alexandria database"}, "values": {"filled_shells": {"Ag 4d": {"electrons_per_atom": 9.9, "centre_eV": -2.96, "lower_mark_eV": -5.0, "upper_mark_eV": -1.6}, "Se 4p": {"electrons_per_atom": 4.8, "centre_eV": -3.55, "lower_mark_eV": -6.0, "upper_mark_eV": -0.8}, "F 2p": {"electrons_per_atom": 5.7, "centre_eV": -4.6, "lower_mark_eV": -5.9, "upper_mark_eV": -1.9}}, "states_at_the_fermi_level_per_eV_per_atom": 0.015, "mean_states_per_eV_per_atom_in_ranges_from_the_fermi_level": {"−1.5 to 0 eV": 0.45, "−0.3 to 0 eV": 0.025, "0 to 0.3 eV": 0.041, "0 to 1.5 eV": 0.058}, "shares_at_the_fermi_level_percent": {"Se 4p": 53, "Ag 4d": 27, "F 2p": 3, "the rest": 17}, "states_at_the_fermi_level_per_eV_per_atom_of_its_element": {"Ag 4d": 0.008, "Se 4p": 0.11, "F 2p": 0.001}}, "ground_state": {"method": "r²SCAN", "program": "our DFT code", "energy_above_hull_meV_per_atom": 23, "magnetic_order": "none"}, "notes_on_the_results": {"notes": ["Within 1.5 eV of the Fermi level the density of states, per eV and atom and averaged over about 0.1 eV, is highest (1.10) at the lower end of that range. Within 1.5 eV of the Fermi level it is lowest (0.012) at −0.05 eV.", "The remaining notes are on the crystal's structure and ground state.", "The crystal's relaxation began in space group Cmc2_1 with 26 atoms in the primitive cell, and ended within 0.03 Å of the higher symmetry of space group Cmcm."]}, "run_times": {"this_property": ["Our DFT code, r²SCAN single point with density of states (26 atoms, 192 k-points, 1,296-point k-mesh for the density of states): 10 min on 16 vCPUs (Intel Xeon)."]}}